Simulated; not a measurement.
{"formula": "YMgGa", "space_group": "P-62m", "property": "surface energy and work function", "of": {"face": "(1 0 -1 0)", "termination": "Y, with Ga at 0.58 Å beneath it as cut"}, "method": {"name": "r²SCAN on a slab", "program": "dft", "known_error": "In our r²SCAN tests, work functions were 0.2 eV too low on average and up to 0.7 (37 faces of 16 crystals), and five elements' mean surface energies within 21% of measurement; compounds' are untested."}, "notes": ["The surface stress is rough: in our test on one face of a metal, it went from 0.8 to 1.9 N/m with the mesh and the thickness.", "The cut breaks 12.4 Y–Ga (3.10 Å), 12.4 Y–Mg (3.27 Å), 12.4 Y–Y (3.75 Å) and 6.2 Mg–Ga (2.81 Å) bonds per nm², for the two new faces together.", "The slab is bare and stoichiometric. A learned potential (PET-OMat) chose its cut and starting positions, from which r²SCAN relaxed it. A reconstruction may have been missed, and no other thickness was tried."], "structure": {"cell": {"a": 7.269, "c": 4.425}, "sites": [["Y", "3f", 0.426, 0, 0], ["Mg", "3g", 0.757, 0, 0.5], ["Ga", "1a", 0, 0, 0], ["Ga", "2d", "1/3", "2/3", 0.5]], "relaxed_in": "r²SCAN", "starting_structure": "a measured one from the Crystallography Open Database", "slab": {"atoms": 18, "thickness_A": 12.6, "surface_cell": {"a": 4.42, "b": 7.27, "gamma": 90.0}}}, "values": {"surface_energy_J_per_m2": 1.42, "work_function_eV": 3.21, "tensile_surface_stress_averaged_over_directions_N_per_m": 0.8, "outer_atoms_move_out_from_slab_middle_A": {"Y": -0.14}}, "ground_state": {"method": "r²SCAN", "program": "dft", "energy_above_hull_meV_per_atom": 0, "magnetic_order": "none"}, "notes_on_the_results": {"notes": ["Another cut of this face gives 1.38 J/m², as the mean of its two sides.", "Another cut of this face gives 1.37 J/m², as the mean of its two sides."]}, "run_times": {"this_property": ["The learned potential PET-OMat, first guess at the structure, which DFT may not use (9 atoms): 8 s on 4 vCPUs (AMD EPYC).", "The learned potential PET-OMat, screening and relaxations of candidate slabs, 3 runs (at most 112 atoms): from 25 s (1 face) to 3.6 min (11 faces) on 16 vCPUs (AMD EPYC), summing to 4.9 min.", "r²SCAN relaxation in a fixed cell, 5 runs (cell with vacuum): from 27 s (18 atoms, 45 k-points, 5 steps) to 45 s (36 atoms, 25 k-points, 4 steps) on 16 vCPUs (AMD EPYC), summing to 2.6 min.", "r²SCAN single point, 5 runs (cell with vacuum): from 26 s (27 atoms, 64 k-points) to 55 s (36 atoms, 49 k-points) on 16 vCPUs, summing to 3.1 min.", "r²SCAN single point, 3 runs (9 atoms): from 17 s (960 k-points) to 56 s (1,176 k-points) on 4 vCPUs (AMD EPYC), summing to 2.1 min.", "Together these used 3.0 vCPU-hours.", "These runs were for 5 cuts of its faces together."]}}